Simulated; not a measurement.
{"formula": "Cu6AgZn12", "space_group": "R-3", "property": "optical response and colour of a metal", "method": {"name": "r²SCAN", "program": "dft", "known_error": "In our tests on 21 metals, its reflectance near 633 nm missed the measured one by 4 percentage points in the median, but by 19 to 28 in copper, TiN and AuAl₂, and in an earlier test by 38 in VN."}, "notes": ["The spectrum is that of independent particles, without local fields or spin–orbit coupling. The free electrons' damping isn't calculated, but taken as 0.1 eV. The transitions between bands are smeared by 0.1 eV, and their lifetimes, which would smooth peaks and dips, are left out.", "A reflectance is a flat surface's at normal incidence, and the colour is that of its mirror reflection in daylight. They and ε are means over polarisations. The film is free-standing and has that mean ε, and the sunlight is AM1.5G. The sphere is far smaller than the wavelength, and a value for a range is a mean over photon energy.", "r²SCAN puts the filled d bands of Cu too high, so any transitions from them begin too low, in a true metal by some tenths of an eV.", "The lowest plasmon is taken as the first energy at which ε₁ rises through zero with an ε₂ under 2, or under 5 if that zero is sharp. The strongest peak of energy loss can lie far higher. Over 8 eV ε₁ often grazes zero, so the plasmon can be many eV wide, and another zero could have counted. Its energy hasn't been tested against measurement."], "structure": {"cell": {"a": 11.55, "c": 6.48}, "sites": [["Cu", "18f", 0.0332, 0.2771, 0.3262], ["Ag", "3a", 0, 0, 0], ["Zn", "18f", 0.0134, 0.1438, 0.6602], ["Zn", "18f", 0.0633, 0.5604, 0.6722]], "relaxed_in": "r²SCAN", "starting_structure": "a calculated one from the Alexandria database"}, "values": {"unscreened_plasma_energy_of_free_electrons_eV": 8.67, "least_unscreened_plasma_energy_over_polarisations_eV": 8.5, "polarisation_of_plasmon_and_onset": "none, as they are those of the mean ε", "lowest_plasmon_eV": 12.27, "interband_onset_eV": null, "reflectance_percent": {"450 nm": 70, "550 nm": 70, "633 nm": 71, "650 nm": 71}, "permittivity_at_633_nm": {"ε1": -15, "ε2": 20}, "interband_ε2": {"0.5 eV": 48, "0.75 eV": 13, "1 eV": 6.4, "1.25 eV": 6.1, "1.5 eV": 12, "2 eV": 18, "3 eV": 10, "5 eV": 5.3}, "plasmonic_quality_−ε1/ε2_at_633_nm": 0.78, "colour_CIELAB": {"L*": 87, "a*": 0, "b*": 1, "C*": 1}, "sunlight_absorbed_by_an_opaque_piece_percent": 21, "daylight_through_a_10_nm_film_percent": 21, "width_of_hyperbolic_range_eV": 0.0, "absorption_of_a_small_sphere_in_water_um2_per_um3": {"400 to 700 nm": 13, "700 to 1350 nm": 2.8}, "mean_interband_ε2_from_800_to_2500_nm": 12}, "ground_state": {"method": "r²SCAN", "program": "dft", "energy_above_hull_meV_per_atom": 52, "magnetic_order": "none"}, "notes_on_the_results": {"notes": ["The free electrons' plasma energy is 8.67 eV (8.5 across c and 9.0 along c). With the transitions between bands, the lowest plasmon lies at 12.27 eV, where the mean ε₁ rises through zero and ε₂, with the free electrons' part, is 1.2.", "Up to 8 eV, the mean ε₂ of the transitions between bands has local peaks of 19 at 1.9 eV and 7.4 at 4.4 eV. It is already over 1 at 0.3 eV, the lowest energy that is looked at, so no onset is given. A clear window, in which it stays under 1 just above the plasmon, is looked for only where the plasmon lies under 5 eV.", "The absorption of a small sphere of it in water has no strong, clear peak between 0.5 and 5 eV, but rises to 94 μm² per μm³ by 5 eV. The sphere's plasmon needs ε₁ near −3.5 and a small ε₂."]}, "run_times": {"this_property": ["r²SCAN single point with independent-particle optics (19 atoms, 256 k-points, 221 bands, k·p interpolation between the k-points): 99 s on 16 vCPUs (Intel Xeon)."]}}